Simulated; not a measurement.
{"series": "Selective deposition: AlMe₂(OiPr) [isopropoxodimethylaluminium], after each inhibitor, on two surfaces. The first is bare Cu(111), and the second is amorphous Al₂O₃ with 7.2 OH per nm²", "what_changes": "the inhibitor", "about": "These values are gathered from the members' own records, and the series may have further members that aren't given here. A pair of members is compared in the methods that have both. The methods disagree on it if two put it in opposite orders, each by more than any stated margin, and it's otherwise too close to tell if one is within that margin. Signs are counted likewise. A percentage is null where the mean size is within the margin. Agreement between methods doesn't show that they're right.", "quantities": [{"quantity": "the inhibitor's binding energy on the first clean surface less that on the second, in eV, which is negative where the first binds it more strongly", "methods_and_checks": ["Plane-wave PAW DFT, on periodic slabs. Learned potentials quenched any glass and proposed the poses and paths, and r²SCAN+rVV10 refined the lowest, so it gives the structures, bond lengths and charges. The other functionals' energies are single points on those structures, with hybrids only where the slab has a gap. A lower pose or path may exist, and only a few sorts of first reaction were searched. This method's transition states missed our check against measurements: r²SCAN+rVV10 put 18 of 19, mostly of small molecules on silicon and metals, lower against the gas than experiments do, and was off by 0.38 eV on average (76% of their mean size, or 3.7 decades in a rate at 250 °C), and rev-vdW-DF2 by 0.30 eV (59%). A second check judged r²SCAN+rVV10's mean errors by pass marks that we fixed beforehand. Its measurements are mostly of small molecules, and its desorptions mostly of weakly bound ones, near 200 K. The 55 free-energy barriers to desorption from metals were 22% off, mostly too high, which passes, but is no better than guessing one value for all (rev-vdW-DF2 was 30% off, mostly too low, and misses). Without Au and Ag r²SCAN+rVV10's error is 32%, which would miss. The 31 on bare oxides and graphite were 18% off, which passes (rev-vdW-DF2 was 29% off, and misses). The 20 prefactors of desorption were 1.5 decades off, mostly too high, which only just passes, but is no better than guessing one value for all. The 16 free-energy barriers to a first reaction on metals were 26% off, mostly too low, which misses (rev-vdW-DF2 was 26% off, mostly too low, and misses). The 14 free-energy barriers to a layer's decomposition on metals were 51% off, mostly too high, which misses, and is no better than guessing one value for all (rev-vdW-DF2 was 50% off, and misses). The worst was four times too high, in a perfect layer that left its fragments no free site, and 3 more layers gave no value. The 10 chances that a precursor reacts at a collision were 4.2 decades off, too high in 8, which misses, and is no better than guessing one value for all (rev-vdW-DF2 was 4.0 decades off, too high in 8, and misses). About half of those references are our estimates from the dose that saturates a face, whereas the calculation is for its best site. The 12 chances that H₂ or CH₄ reacts at a collision with a metal were 1.6 decades off, too high in 12, which passes (rev-vdW-DF2 was 1.0 decades off, too high in 10, and passes). The 43 full layers' densities were 27% off, which misses. On metals the outcome was right for 42 of 43 molecules that react on heating, and 18 of 27 that leave whole, which misses. Another 5 of its slowest cases hadn't ended. No rate was checked for a precursor of Mo, Ru or Hf, on a native oxide, or for any precursor on a layer. These are calculated steps on ideal slabs, and no forecast of whether or where a film grows, even where the methods agree. A rule that we built on such steps called 22 of 50 published cases of selective deposition rightly (44%), where always saying “no selectivity” gets 25."], "members": [{"member": "AcOH [acetic acid]", "note": "Its binding on Al₂O₃ has these doubts. One of the face's protons moved to, or well towards, another atom under the bound molecule. The binding includes that, and no barrier to it was searched for.", "r²SCAN+rVV10": 0.82, "rev-vdW-DF2": 0.85, "optB88-vdW": 0.89}, {"member": "Hacac [acetylacetone (enol)]", "r²SCAN+rVV10": 0.63, "rev-vdW-DF2": 0.74, "optB88-vdW": 0.83}, {"member": "SiMe₂(NMe₂)₂ [bis(dimethylamino)dimethylsilane]", "r²SCAN+rVV10": 0.25, "rev-vdW-DF2": 0.49, "optB88-vdW": 0.63}, {"member": "SiMe₃(NMe₂) [(dimethylamino)trimethylsilane]", "r²SCAN+rVV10": 0.25, "rev-vdW-DF2": 0.38, "optB88-vdW": 0.46}, {"member": "aniline", "r²SCAN+rVV10": 0.26, "rev-vdW-DF2": 0.46, "optB88-vdW": 0.56}], "agreement": {"margin": 0.05, "all methods": {"on_each_member's_sign": {"agree": 5, "disagree": 0}, "on_each_pair's_order": {"agree": 7, "disagree": 0, "too_close_to_tell": 3}}, "rev-vdW-DF2 against r²SCAN+rVV10": {"on_each_member's_sign": {"agree": 5, "disagree": 0}, "on_each_pair's_order": {"agree": 7, "disagree": 0, "too_close_to_tell": 3}, "mean_difference": 0.142, "mean_absolute_difference_as_percent_of_the_mean_size": 32.1, "mean_absolute_difference_in_changes_between_members_as_percent_of_their_mean_size": 33.6}, "optB88-vdW against r²SCAN+rVV10": {"on_each_member's_sign": {"agree": 5, "disagree": 0}, "on_each_pair's_order": {"agree": 7, "disagree": 0, "too_close_to_tell": 3}, "mean_difference": 0.232, "mean_absolute_difference_as_percent_of_the_mean_size": 52.5, "mean_absolute_difference_in_changes_between_members_as_percent_of_their_mean_size": 47.4}}}]}